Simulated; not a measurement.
{"formula": "Li4Ta3NbO12", "space_group": "R3", "property": "shifts of the vibrations at Γ with pressure", "method": {"name": "harmonic modes at Γ, from force constants by perturbation theory in r²SCAN, in cells with 2% less and more volume, with the shape and atoms relaxed", "program": "The DFT code, with our own scripts for the modes and their slopes", "known_error": "In our tests on 14 insulators without moments, half of 62 measured slopes, all under 10 cm⁻¹ per GPa, were met within 0.4, and nine in ten within 1.1."}, "notes": ["A Grüneisen parameter is −d ln ν/d ln V, and a slope is that times the frequency over the bulk modulus, both at zero pressure and 0 K.", "In our tests, two codes' Grüneisen parameters differed by up to 0.15 for lines above 170 cm⁻¹, and mostly by up to 0.4 for those from 90 to 150, and none under 90 was compared. For a line near 90 cm⁻¹ that pressure softens fast, they were −5.9 and −4.4.", "Polar modes are taken at their transverse frequencies.", "The values leave out spin–orbit coupling.", "The remaining notes are on the crystal's structure and ground state.", "In a wide-gap oxide of Ti, V, Nb, Ta, Mo or W, the gap in r²SCAN is typically 0 to 15% below the measured edge of absorption, by our tests."], "values": {"highest_mode_slope_cm-1_per_GPa": 3.1, "highest_mode_gruneisen_parameter": 0.44, "least_gruneisen_parameter_of_modes_from_50_cm-1": 0.35, "modes": [{"frequency_cm-1": 120, "symmetry": "E", "allowed_in": "Raman and infrared", "gruneisen_parameter": 1.0, "slope_cm-1_per_GPa": 0.9, "kinetic_energy_and_motion": "Ta 77%, O 19%"}, {"frequency_cm-1": 132, "symmetry": "E", "allowed_in": "Raman and infrared", "gruneisen_parameter": 0.9, "slope_cm-1_per_GPa": 0.9, "kinetic_energy_and_motion": "Ta 57%, O 26%"}, {"frequency_cm-1": 149, "symmetry": "E", "allowed_in": "Raman and infrared", "gruneisen_parameter": 1.2, "slope_cm-1_per_GPa": 1.4, "kinetic_energy_and_motion": "O 55%, Nb 24%, Ta 19%"}, {"frequency_cm-1": 155, "symmetry": "A", "allowed_in": "Raman and infrared", "gruneisen_parameter": 0.8, "slope_cm-1_per_GPa": 0.9, "kinetic_energy_and_motion": "Ta 82%"}, {"frequency_cm-1": 168, "symmetry": "A", "allowed_in": "Raman and infrared", "gruneisen_parameter": 0.8, "slope_cm-1_per_GPa": 1.1, "kinetic_energy_and_motion": "Ta 65%"}, {"frequency_cm-1": 197, "symmetry": "A", "allowed_in": "Raman and infrared", "gruneisen_parameter": 1.14, "slope_cm-1_per_GPa": 1.8, "kinetic_energy_and_motion": "Li 35%, Nb 27%, Ta 23%"}, {"frequency_cm-1": 210, "symmetry": "E", "allowed_in": "Raman and infrared", "gruneisen_parameter": 0.59, "slope_cm-1_per_GPa": 1.0, "kinetic_energy_and_motion": "O 60%, Ta 21%"}, {"frequency_cm-1": 223, "symmetry": "A", "allowed_in": "Raman and infrared", "gruneisen_parameter": 0.52, "slope_cm-1_per_GPa": 0.9, "kinetic_energy_and_motion": "O 72%"}, {"frequency_cm-1": 240, "symmetry": "E", "allowed_in": "Raman and infrared", "gruneisen_parameter": 1.13, "slope_cm-1_per_GPa": 2.1, "kinetic_energy_and_motion": "O 81%"}, {"frequency_cm-1": 246, "symmetry": "E", "allowed_in": "Raman and infrared", "gruneisen_parameter": 1.19, "slope_cm-1_per_GPa": 2.3, "kinetic_energy_and_motion": "O 77%"}, {"frequency_cm-1": 259, "symmetry": "E", "allowed_in": "Raman and infrared", "gruneisen_parameter": 1.28, "slope_cm-1_per_GPa": 2.6, "kinetic_energy_and_motion": "O 91%"}, {"frequency_cm-1": 265, "symmetry": "A", "allowed_in": "Raman and infrared", "gruneisen_parameter": 3.01, "slope_cm-1_per_GPa": 6.2, "kinetic_energy_and_motion": "Li 85%"}, {"frequency_cm-1": 271, "symmetry": "A", "allowed_in": "Raman and infrared", "gruneisen_parameter": 2.31, "slope_cm-1_per_GPa": 4.9, "kinetic_energy_and_motion": "Li 69%, O 27%"}, {"frequency_cm-1": 278, "symmetry": "A", "allowed_in": "Raman and infrared", "gruneisen_parameter": 2.19, "slope_cm-1_per_GPa": 4.8, "kinetic_energy_and_motion": "Li 65%, O 28%"}, {"frequency_cm-1": 301, "symmetry": "A", "allowed_in": "Raman and infrared", "gruneisen_parameter": 1.99, "slope_cm-1_per_GPa": 4.7, "kinetic_energy_and_motion": "Li 43%, O 40%"}, {"frequency_cm-1": 319, "symmetry": "E", "allowed_in": "Raman and infrared", "gruneisen_parameter": 1.63, "slope_cm-1_per_GPa": 4.0, "kinetic_energy_and_motion": "O 49%, Li 23%, Ta 17%"}, {"frequency_cm-1": 351, "symmetry": "A", "allowed_in": "Raman and infrared", "gruneisen_parameter": 1.67, "slope_cm-1_per_GPa": 4.6, "kinetic_energy_and_motion": "O 86%"}, {"frequency_cm-1": 354, "symmetry": "A", "allowed_in": "Raman and infrared", "gruneisen_parameter": 1.71, "slope_cm-1_per_GPa": 4.7, "kinetic_energy_and_motion": "O 86%"}, {"frequency_cm-1": 359, "symmetry": "E", "allowed_in": "Raman and infrared", "gruneisen_parameter": 3.4, "slope_cm-1_per_GPa": 9.5, "kinetic_energy_and_motion": "Li 75%, O 19%"}, {"frequency_cm-1": 362, "symmetry": "A", "allowed_in": "Raman and infrared", "gruneisen_parameter": 2.17, "slope_cm-1_per_GPa": 6.1, "kinetic_energy_and_motion": "O 97%"}, {"frequency_cm-1": 363, "symmetry": "E", "allowed_in": "Raman and infrared", "gruneisen_parameter": 3.7, "slope_cm-1_per_GPa": 10.5, "kinetic_energy_and_motion": "Li 73%, O 22%"}, {"frequency_cm-1": 369, "symmetry": "E", "allowed_in": "Raman and infrared", "gruneisen_parameter": 3.52, "slope_cm-1_per_GPa": 10.1, "kinetic_energy_and_motion": "Li 76%, O 19%"}, {"frequency_cm-1": 383, "symmetry": "E", "allowed_in": "Raman and infrared", "gruneisen_parameter": 3.5, "slope_cm-1_per_GPa": 10.4, "kinetic_energy_and_motion": "Li 80%"}, {"frequency_cm-1": 393, "symmetry": "A", "allowed_in": "Raman and infrared", "gruneisen_parameter": 1.72, "slope_cm-1_per_GPa": 5.2, "kinetic_energy_and_motion": "O 72%"}, {"frequency_cm-1": 407, "symmetry": "E", "allowed_in": "Raman and infrared", "gruneisen_parameter": 1.41, "slope_cm-1_per_GPa": 4.5, "kinetic_energy_and_motion": "O 84%"}, {"frequency_cm-1": 411, "symmetry": "E", "allowed_in": "Raman and infrared", "gruneisen_parameter": 1.34, "slope_cm-1_per_GPa": 4.3, "kinetic_energy_and_motion": "O 84%"}, {"frequency_cm-1": 453, "symmetry": "A", "allowed_in": "Raman and infrared", "gruneisen_parameter": 0.73, "slope_cm-1_per_GPa": 2.6, "kinetic_energy_and_motion": "O 81%"}, {"frequency_cm-1": 455, "symmetry": "E", "allowed_in": "Raman and infrared", "gruneisen_parameter": 0.77, "slope_cm-1_per_GPa": 2.7, "kinetic_energy_and_motion": "O 98%"}, {"frequency_cm-1": 459, "symmetry": "A", "allowed_in": "Raman and infrared", "gruneisen_parameter": 0.67, "slope_cm-1_per_GPa": 2.4, "kinetic_energy_and_motion": "O 83%"}, {"frequency_cm-1": 467, "symmetry": "A", "allowed_in": "Raman and infrared", "gruneisen_parameter": 0.74, "slope_cm-1_per_GPa": 2.7, "kinetic_energy_and_motion": "O 74%"}, {"frequency_cm-1": 580, "symmetry": "E", "allowed_in": "Raman and infrared", "gruneisen_parameter": 0.87, "slope_cm-1_per_GPa": 4.0, "kinetic_energy_and_motion": "O 97%; stretches Ta–O and Nb–O"}, {"frequency_cm-1": 602, "symmetry": "A", "allowed_in": "Raman and infrared", "gruneisen_parameter": 0.35, "slope_cm-1_per_GPa": 1.6, "kinetic_energy_and_motion": "O 98%; stretches Ta–O"}, {"frequency_cm-1": 621, "symmetry": "E", "allowed_in": "Raman and infrared", "gruneisen_parameter": 0.78, "slope_cm-1_per_GPa": 3.8, "kinetic_energy_and_motion": "O 93%; stretches Ta–O"}, {"frequency_cm-1": 627, "symmetry": "E", "allowed_in": "Raman and infrared", "gruneisen_parameter": 0.79, "slope_cm-1_per_GPa": 3.9, "kinetic_energy_and_motion": "O 96%; stretches Ta–O"}, {"frequency_cm-1": 667, "symmetry": "E", "allowed_in": "Raman and infrared", "gruneisen_parameter": 0.76, "slope_cm-1_per_GPa": 3.9, "kinetic_energy_and_motion": "O 94%; stretches Ta–O"}, {"frequency_cm-1": 874, "symmetry": "A", "allowed_in": "Raman and infrared", "gruneisen_parameter": 0.47, "slope_cm-1_per_GPa": 3.2, "kinetic_energy_and_motion": "O 95%; stretches Ta–O"}, {"frequency_cm-1": 885, "symmetry": "A", "allowed_in": "Raman and infrared", "gruneisen_parameter": 0.47, "slope_cm-1_per_GPa": 3.3, "kinetic_energy_and_motion": "O 94%; stretches Ta–O"}, {"frequency_cm-1": 911, "symmetry": "A", "allowed_in": "Raman and infrared", "gruneisen_parameter": 0.44, "slope_cm-1_per_GPa": 3.1, "kinetic_energy_and_motion": "O 99%; stretches Ta–O"}], "bulk_modulus_GPa": 128, "percent_change_of_axes_for_1_percent_of_volume": {"a": 0.38, "c": 0.24}}, "structure": {"cell": {"a": 5.136, "c": 27.638}, "sites": [["Li", "3a", 0, 0, 0], ["Li", "3a", 0, 0, 0.2489], ["Li", "3a", 0, 0, 0.4987], ["Li", "3a", 0, 0, 0.7482], ["Ta", "3a", 0, 0, 0.1405], ["Ta", "3a", 0, 0, 0.3905], ["Ta", "3a", 0, 0, 0.8904], ["Nb", "3a", 0, 0, 0.6402], ["O", "9b", 0.0459, 0.7025, 0.3567], ["O", "9b", 0.0469, 0.3439, 0.1067], ["O", "9b", 0.0469, 0.3436, 0.6066], ["O", "9b", 0.0471, 0.703, 0.8567]], "relaxed_in": "r²SCAN", "starting_structure": "an ordered model of a disordered alloy, made by putting other elements into a structure from the Materials Project or the Crystallography Open Database and relaxing it with the learned potential PET-OMat"}, "ground_state": {"method": "r²SCAN", "program": "dft", "energy_above_hull_meV_per_atom": 1, "magnetic_order": "none"}, "notes_on_the_results": {"notes": ["A separate calculation of its harmonic spectrum, by frozen waves, found no imaginary mode at its own wavevectors."]}, "run_times": {"this_property": ["r²SCAN relaxation in a fixed cell, 5 runs (20 atoms, 242 k-points): from 19 s (4 steps) to 30 s (6 steps) on 16 vCPUs (AMD EPYC), summing to 2.1 min.", "r²SCAN DFPT Γ-point phonons with their ground state, 3 runs (20 atoms, 49 k-points): 26 to 27 s each on 16 vCPUs (AMD EPYC), summing to 80 s.", "Together these used 55 vCPU-minutes."]}}